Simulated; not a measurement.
{"series": "Wet etching of Ge(GeH₃)(OH)₂–GeH₃, with 6 further water molecules", "what_changes": "the etchant", "about": "These values are gathered from the members' own records, and the series may have further members that aren't given here. A pair of members is compared in the methods that have both. The methods disagree on it if two put it in opposite orders, each by more than any stated margin, and it's otherwise too close to tell if one is within that margin. Signs are counted likewise. A percentage is null where the mean size is within the margin. Agreement between methods doesn't show that they're right.", "quantities": [{"quantity": "the free-energy barrier at 25 °C, in kJ/mol, as the largest rise from the separate reactants, their complex or an intermediate", "methods_and_checks": ["Each cluster is a free molecule, whose name gives the bond that breaks after a dash, or as atoms 1 and 2 of its SMILES, and one step's rate isn't a film's etch rate. The functionals' values are def2-TZVPD single points by PySCF 2.15.1, in SMD water unless another continuum is named, on B3LYP-D4's structures, which a learned potential proposed, and with B3LYP-D4's vibrations. Any CCSD(T) is Psi4 1.11's DLPNO, with MP2's correction to the basis limit and ωB97M-V's solvation. The separate reactants are the cluster alone, and the etchant with its waters, each at 1 mol/L but for water, which is pure. Every method's barrier is along the path whose top is the lowest found by ωB97M-V, though it may start from a minimum beside that path, and every method's highest free energy is on that same path, which needn't be the lowest by the other methods. These calculations missed their check against measurements. ωB97M-V's barriers are 13 kJ/mol (17%) off on average for molecules in water, and order 49 of 53 clearly different pairs rightly, but its differences are about as far off as the measured ones are large. Against films' etch rates it's 27 kJ/mol (30%) off for Si, Ge and their compounds, and 44 (54%) too low for metals' oxides. It orders only 24 of 35 clear pairs of films rightly, and wrongly makes nitride faster than silica in dilute HF, and Ge slower than Si in H₂O₂.", {"for": ["OH⁻"], "about": "Water's own path also runs in such a bath, so a barrier above water's doesn't mean that this etchant slows the step."}], "members": [{"member": "water", "note": "Direct.", "ωB97M-V": 129.6, "PBE0-D3(BJ)": 122.9, "r²SCAN-D4": 116.3, "LC-ωPBE-D3(BJ)": 141.8, "ωB97M-V in C-PCM": 132.1}, {"member": "OH⁻", "note": "Associative.", "ωB97M-V": 72.7, "PBE0-D3(BJ)": 67.9, "r²SCAN-D4": 60.1, "LC-ωPBE-D3(BJ)": 84.0, "ωB97M-V in C-PCM": 59.5}, {"member": "HF", "note": "Associative.", "ωB97M-V": 125.0, "PBE0-D3(BJ)": 126.2, "r²SCAN-D4": 118.2, "LC-ωPBE-D3(BJ)": 147.0, "ωB97M-V in C-PCM": 130.8}, {"member": "F⁻", "note": "Associative.", "ωB97M-V": 124.7, "PBE0-D3(BJ)": 117.6, "r²SCAN-D4": 113.0, "LC-ωPBE-D3(BJ)": 143.8, "ωB97M-V in C-PCM": 105.5}, {"member": "HF₂⁻", "note": "Associative.", "ωB97M-V": 123.1, "PBE0-D3(BJ)": 117.2, "r²SCAN-D4": 114.9, "LC-ωPBE-D3(BJ)": 137.5, "ωB97M-V in C-PCM": 121.1}], "agreement": {"margin": 4.0, "all methods": {"on_each_member's_sign": {"agree": 5, "disagree": 0}, "on_each_pair's_order": {"agree": 4, "disagree": 2, "too_close_to_tell": 4}}, "PBE0-D3(BJ) against ωB97M-V": {"on_each_member's_sign": {"agree": 5, "disagree": 0}, "on_each_pair's_order": {"agree": 6, "disagree": 0, "too_close_to_tell": 4}, "mean_difference": -4.66, "mean_absolute_difference_as_percent_of_the_mean_size": 4.5, "mean_absolute_difference_in_changes_between_members_as_percent_of_their_mean_size": 16.0}, "r²SCAN-D4 against ωB97M-V": {"on_each_member's_sign": {"agree": 5, "disagree": 0}, "on_each_pair's_order": {"agree": 4, "disagree": 0, "too_close_to_tell": 6}, "mean_difference": -10.5, "mean_absolute_difference_as_percent_of_the_mean_size": 9.1, "mean_absolute_difference_in_changes_between_members_as_percent_of_their_mean_size": 15.0}, "LC-ωPBE-D3(BJ) against ωB97M-V": {"on_each_member's_sign": {"agree": 5, "disagree": 0}, "on_each_pair's_order": {"agree": 5, "disagree": 1, "too_close_to_tell": 4}, "mean_difference": 15.8, "mean_absolute_difference_as_percent_of_the_mean_size": 13.7, "mean_absolute_difference_in_changes_between_members_as_percent_of_their_mean_size": 24.5}, "ωB97M-V in C-PCM against ωB97M-V": {"on_each_member's_sign": {"agree": 5, "disagree": 0}, "on_each_pair's_order": {"agree": 6, "disagree": 0, "too_close_to_tell": 4}, "mean_difference": -5.22, "mean_absolute_difference_as_percent_of_the_mean_size": 7.4, "mean_absolute_difference_in_changes_between_members_as_percent_of_their_mean_size": 56.8}}}, {"quantity": "the path's highest free energy above the separate reactants at 25 °C, in kJ/mol", "methods_and_checks": ["Each cluster is a free molecule, whose name gives the bond that breaks after a dash, or as atoms 1 and 2 of its SMILES, and one step's rate isn't a film's etch rate. The functionals' values are def2-TZVPD single points by PySCF 2.15.1, in SMD water unless another continuum is named, on B3LYP-D4's structures, which a learned potential proposed, and with B3LYP-D4's vibrations. Any CCSD(T) is Psi4 1.11's DLPNO, with MP2's correction to the basis limit and ωB97M-V's solvation. The separate reactants are the cluster alone, and the etchant with its waters, each at 1 mol/L but for water, which is pure. Every method's barrier is along the path whose top is the lowest found by ωB97M-V, though it may start from a minimum beside that path, and every method's highest free energy is on that same path, which needn't be the lowest by the other methods. These calculations missed their check against measurements. ωB97M-V's barriers are 13 kJ/mol (17%) off on average for molecules in water, and order 49 of 53 clearly different pairs rightly, but its differences are about as far off as the measured ones are large. Against films' etch rates it's 27 kJ/mol (30%) off for Si, Ge and their compounds, and 44 (54%) too low for metals' oxides. It orders only 24 of 35 clear pairs of films rightly, and wrongly makes nitride faster than silica in dilute HF, and Ge slower than Si in H₂O₂.", {"for": ["OH⁻"], "about": "Water's own path also runs in such a bath, so a barrier above water's doesn't mean that this etchant slows the step."}], "members": [{"member": "water", "ωB97M-V": 129.6, "PBE0-D3(BJ)": 122.9, "r²SCAN-D4": 116.3, "LC-ωPBE-D3(BJ)": 141.8, "ωB97M-V in C-PCM": 132.1}, {"member": "OH⁻", "ωB97M-V": 72.7, "PBE0-D3(BJ)": 67.9, "r²SCAN-D4": 57.5, "LC-ωPBE-D3(BJ)": 84.0, "ωB97M-V in C-PCM": 54.5}, {"member": "HF", "ωB97M-V": 125.0, "PBE0-D3(BJ)": 126.2, "r²SCAN-D4": 118.2, "LC-ωPBE-D3(BJ)": 147.0, "ωB97M-V in C-PCM": 130.8}, {"member": "F⁻", "ωB97M-V": 124.7, "PBE0-D3(BJ)": 117.6, "r²SCAN-D4": 113.0, "LC-ωPBE-D3(BJ)": 143.8, "ωB97M-V in C-PCM": 105.5}, {"member": "HF₂⁻", "ωB97M-V": 123.1, "PBE0-D3(BJ)": 117.2, "r²SCAN-D4": 114.9, "LC-ωPBE-D3(BJ)": 137.5, "ωB97M-V in C-PCM": 121.1}], "agreement": {"margin": 4.0, "all methods": {"on_each_member's_sign": {"agree": 5, "disagree": 0}, "on_each_pair's_order": {"agree": 4, "disagree": 2, "too_close_to_tell": 4}}, "PBE0-D3(BJ) against ωB97M-V": {"on_each_member's_sign": {"agree": 5, "disagree": 0}, "on_each_pair's_order": {"agree": 6, "disagree": 0, "too_close_to_tell": 4}, "mean_difference": -4.66, "mean_absolute_difference_as_percent_of_the_mean_size": 4.5, "mean_absolute_difference_in_changes_between_members_as_percent_of_their_mean_size": 16.0}, "r²SCAN-D4 against ωB97M-V": {"on_each_member's_sign": {"agree": 5, "disagree": 0}, "on_each_pair's_order": {"agree": 4, "disagree": 0, "too_close_to_tell": 6}, "mean_difference": -11.0, "mean_absolute_difference_as_percent_of_the_mean_size": 9.6, "mean_absolute_difference_in_changes_between_members_as_percent_of_their_mean_size": 18.9}, "LC-ωPBE-D3(BJ) against ωB97M-V": {"on_each_member's_sign": {"agree": 5, "disagree": 0}, "on_each_pair's_order": {"agree": 5, "disagree": 1, "too_close_to_tell": 4}, "mean_difference": 15.8, "mean_absolute_difference_as_percent_of_the_mean_size": 13.7, "mean_absolute_difference_in_changes_between_members_as_percent_of_their_mean_size": 24.5}, "ωB97M-V in C-PCM against ωB97M-V": {"on_each_member's_sign": {"agree": 5, "disagree": 0}, "on_each_pair's_order": {"agree": 6, "disagree": 0, "too_close_to_tell": 4}, "mean_difference": -6.22, "mean_absolute_difference_as_percent_of_the_mean_size": 8.3, "mean_absolute_difference_in_changes_between_members_as_percent_of_their_mean_size": 61.1}}}, {"quantity": "the free energy of the whole reaction with the neutral reagent, between separate molecules with no explicit water at 25 °C, in kJ/mol", "methods_and_checks": ["Each cluster is a free molecule, whose name gives the bond that breaks after a dash, or as atoms 1 and 2 of its SMILES, and one step's rate isn't a film's etch rate. The functionals' values are def2-TZVPD single points by PySCF 2.15.1, in SMD water unless another continuum is named, on B3LYP-D4's structures, which a learned potential proposed, and with B3LYP-D4's vibrations. Any CCSD(T) is Psi4 1.11's DLPNO, with MP2's correction to the basis limit and ωB97M-V's solvation. The separate reactants are the cluster alone, and the etchant with its waters, each at 1 mol/L but for water, which is pure.", "Against eight measured equilibria, ωB97M-V's net reactions are 28 kJ/mol (109%) too favourable for the four in which HF replaces a borate's OH, and 6 (47%) off on average for the rest.", {"for": ["HF"], "about": "Against the NBS tables (Wagman et al., J. Phys. Chem. Ref. Data 11, Suppl. 2, 1982), ωB97M-V in SMD hydrates a lone HF 14 kJ/mol (43%) too weakly, and a water 4 kJ/mol (16%) too strongly, which by itself makes the side with HF too high."}], "members": [{"member": "water", "ωB97M-V": -26.6, "PBE0-D3(BJ)": -15.2, "r²SCAN-D4": -27.3, "LC-ωPBE-D3(BJ)": -22.6, "CCSD(T)": -22.3, "ωB97M-V in C-PCM": -28.3}, {"member": "HF", "ωB97M-V": -57.6, "PBE0-D3(BJ)": -43.6, "r²SCAN-D4": -58.6, "LC-ωPBE-D3(BJ)": -52.6, "CCSD(T)": -48.6, "ωB97M-V in C-PCM": -55.9}], "agreement": {"margin": 4.0, "all methods": {"on_each_member's_sign": {"agree": 2, "disagree": 0}, "on_each_pair's_order": {"agree": 1, "disagree": 0}}, "PBE0-D3(BJ) against ωB97M-V": {"on_each_member's_sign": {"agree": 2, "disagree": 0}, "on_each_pair's_order": {"agree": 1, "disagree": 0}, "mean_difference": 12.7, "mean_absolute_difference_as_percent_of_the_mean_size": 30.2, "mean_absolute_difference_in_changes_between_members_as_percent_of_their_mean_size": 8.4}, "r²SCAN-D4 against ωB97M-V": {"on_each_member's_sign": {"agree": 2, "disagree": 0}, "on_each_pair's_order": {"agree": 1, "disagree": 0}, "mean_difference": -0.85, "mean_absolute_difference_as_percent_of_the_mean_size": 2.0, "mean_absolute_difference_in_changes_between_members_as_percent_of_their_mean_size": 1.0}, "LC-ωPBE-D3(BJ) against ωB97M-V": {"on_each_member's_sign": {"agree": 2, "disagree": 0}, "on_each_pair's_order": {"agree": 1, "disagree": 0}, "mean_difference": 4.5, "mean_absolute_difference_as_percent_of_the_mean_size": 10.7, "mean_absolute_difference_in_changes_between_members_as_percent_of_their_mean_size": 3.2}, "CCSD(T) against ωB97M-V": {"on_each_member's_sign": {"agree": 2, "disagree": 0}, "on_each_pair's_order": {"agree": 1, "disagree": 0}, "mean_difference": 6.65, "mean_absolute_difference_as_percent_of_the_mean_size": 15.8, "mean_absolute_difference_in_changes_between_members_as_percent_of_their_mean_size": 15.2}, "ωB97M-V in C-PCM against ωB97M-V": {"on_each_member's_sign": {"agree": 2, "disagree": 0}, "on_each_pair's_order": {"agree": 1, "disagree": 0}, "mean_difference": 0.0, "mean_absolute_difference_as_percent_of_the_mean_size": 4.0, "mean_absolute_difference_in_changes_between_members_as_percent_of_their_mean_size": 11.0}}}]}